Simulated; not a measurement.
{"formula": "Ba2FeScO6", "space_group": "Fm-3m", "property": "relaxed structure and formation energy", "method": {"name": "r²SCAN+U (U = 2.5 eV on Fe)", "program": "dft", "known_error": "On oxides and halides with a U in our tests, it missed measured formation enthalpies by 0.03 eV per atom and volumes by 1% on average. Its competing phases and elements may have used any of our builds. Put on one zero, their energies agreed within 0.13 meV per atom in nine of ten, but about one magnetic run in fifty ended in another state."}, "notes": ["A learned potential took the relaxation's first steps, and DFT finished it. No distortion of lower symmetry was looked for, except any that an order of spins or orbitals brings, so the crystal may be unstable against one.", "The hull is built from a list of measured and predicted phases of these elements, in the same method. Most of those were relaxed by a learned potential and then loosely by DFT, which in a few left the potential's cell as it was.", "The energies of the metals with a U, and of O₂, F₂ and Cl₂, each have a shift that is fitted to measured formation enthalpies.", "The formation energy is relative to bcc Ba, Fe's fitted energy, hcp Sc (ferromagnetic in r²SCAN, unlike the real metal; the moments lower that metal by about 40 meV per Sc atom) and O₂'s fitted energy.", "Our list of phases has no other structure of this formula, so none was compared.", "Its gap is called direct or indirect in the zone of the magnetic cell, which is twice as large as the crystal's primitive cell and folds its bands.", "In our tests on oxides, the gap in r²SCAN with a U missed measured ones by 0.5 eV on average, and was about as often too wide as too narrow.", "r²SCAN+U can choose the wrong magnetic order, or give one to a crystal that really has none."], "caution": "Some of these results are doubtful; see the notes after them.", "values": {"formation_energy_eV_per_atom": -2.712, "energy_above_hull_meV_per_atom": 10, "band_gap_eV": 1.1, "gap_is_direct": false, "least_direct_gap_eV": 1.11, "density_g_per_cm3": 6.09, "volume_Å3_per_atom": 12.85, "magnetic_order": "antiferromagnetic", "kind_of_order_is_decided_in_this_method": true, "net_moment_μB_per_formula_unit": 0.0, "dimensions_of_bonding": 3, "is_polar": false, "nearest_neighbours_Å": {"Fe–O": 1.89, "Sc–O": 2.11, "Ba–O": 2.83}, "neighbours": {"Ba": "12 O at 2.83 Å [BaO₁₂ cuboctahedron]", "Fe": "6 O at 1.89 Å [FeO₆ octahedron]", "Sc": "6 O at 2.11 Å [ScO₆ octahedron]", "O": "1 Fe at 1.89 Å, 1 Sc at 2.11 Å (Fe–O–Sc 180°) and 4 Ba at 2.83 Å"}, "shortest_distances_of_other_pairs_Å": {"Ba–Fe": 3.47, "Ba–Sc": 3.47}, "lowest_mixture_of_other_formulas": [{"formula": "BaFeO3", "space_group": "R3m", "share_of_atoms": 0.5, "formation_energy_eV_per_atom": -2.208}, {"formula": "BaSc2O4", "space_group": "C2/c", "share_of_atoms": 0.35, "formation_energy_eV_per_atom": -3.687, "structure_is_from": "the Materials Project"}, {"formula": "BaO2", "space_group": "I4/mmm", "share_of_atoms": 0.15, "formation_energy_eV_per_atom": -2.186, "structure_is_from": "the Materials Project"}], "energy_above_that_mixture_meV_per_atom": 10}, "structure": {"cell": {"a": 8.01}, "sites": [["Ba", "8c", 0.25, 0.25, 0.25], ["Fe", "4a", 0, 0, 0], ["Sc", "4b", 0.5, 0.5, 0.5], ["O", "24e", 0.2361, 0, 0]], "relaxed_in": "r²SCAN+U (U = 2.5 eV on Fe)", "before_relaxation": {"source": "a calculated one from the Alexandria database", "space_group": "Fm-3m", "cell": {"a": 8.201}, "sites": [["Ba", "8c", 0.25, 0.25, 0.25], ["Fe", "4a", 0, 0, 0], ["Sc", "4b", 0.5, 0.5, 0.5], ["O", "24e", 0.2419, 0, 0]]}}, "notes_on_the_results": {"notes": ["Through its 12 O, Ba shares faces with 6 Ba, 4 Fe and 4 Sc, and corners with 12 Ba. Through its 6 O, Fe shares faces with 8 Ba, and corners with 6 Sc. Through its 6 O, Sc shares faces with 8 Ba, and corners with 6 Fe.", "In rougher runs, whose k-points may differ, another magnetic order lies only 0.3 meV per Fe above the one that is given, and has a gap in r²SCAN+U that is about 0.5 eV narrower.", "Occupations of the d shells' natural orbitals, out of 1 for each spin, with U = 2.5 eV on Fe: Fe, majority 0.99 × 3, 0.69 × 2 and minority 0.41 × 2, 0.22 × 3."]}, "run_times": {"relaxation_and_ground_state": ["The learned potential PET-OMat, first guess at the structure, which DFT may not use (10 atoms): 11 s on 4 vCPUs (AMD EPYC).", "r²SCAN+U single point, 19 runs (spin-polarised): from 9 s (10 atoms, 4×4×4 k-mesh) to 27 s (20 atoms, 64 k-points, light settings) on 4 vCPUs (AMD EPYC), summing to 4.1 min.", "r²SCAN+U single point (20 atoms, 256 k-points, spin-polarised): 19 s on 16 vCPUs (AMD EPYC).", "r²SCAN+U search for the lowest filling of the orbitals (10 atoms, 3×3×3 k-mesh, spin-polarised, light settings): 5 s on 4 vCPUs (AMD EPYC).", "r²SCAN+U relaxation (10 atoms, 5×5×5 k-mesh, spin-polarised, 5 steps): 18 s on 4 vCPUs (AMD EPYC).", "r²SCAN+U single point (10 atoms, 5×5×5 k-mesh, light settings): 5 s on 4 vCPUs (AMD EPYC).", "r²SCAN+U single point with band energies, 2 runs (20 atoms, 256 k-points, spin-polarised): 21 s (bands at 46 k-points) and 36 s (bands at 20 k-points) on 16 vCPUs (AMD EPYC).", "Together these used 39 vCPU-minutes."]}}